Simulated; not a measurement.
{"formula": "EuZn2As2", "space_group": "P-3m1", "property": "orbital make-up of the electronic states", "method": {"name": "r²SCAN, with Löwdin's projections of the states", "program": "our DFT code", "known_error": "In our tests on 61 crystals, our DFT code and VASP agreed within 0.05 eV on a centre and 1 point on a share nine times in ten, but another choice of orbitals often changes a share by 10 to 60% of itself, and typically moves a centre by 0.1 eV, or by 0.3 for an early metal's d and 0.7 for a metal's p."}, "notes": ["Our DFT code projects the states on free atoms' orbitals, made orthogonal by Löwdin's method, and our own script averages over energy, so counts and shares are approximate.", "A shell's centre is the mean energy of the middle 80% of its filled states, over all its element's atoms, and its marks are the means around their 10% and 90% points. Its count includes its share of the bonds, so a formally empty shell has one too.", "In our tests against measurement (in arXiv:1505.05245 and arXiv:2007.11150), r²SCAN put the d states of Zn and Cd 1.6 to 3.2 eV too high.", "Energies are from the Fermi level, and states are counted down to −12 eV, or −17 for Eu 5d, Zn 3d, As 4s and As 4p. A shell may have gaps between its marks, so its centre is a mean and needn't be a level. Weight in a distant band can pull a mark far out, and the centre too.", "Densities of states are of both spins, and are converged to about 5%, except beside narrow peaks and in dips. Those at the Fermi level are averaged over about 0.1 eV, so beside a steep edge they take in its tail.", "The rest of the states lies in shells that aren't named, such as most elements' outer s, or in no orbital, as between the atoms. Most metals' empty p shells aren't projected on, so their neighbours' counts and shares take in part of that weight.", "The d shell of Eu is wide enough to take in part of the neighbours' states, so its weight in the filled states and at the Fermi level can be too high.", "These states are calculated without spin–orbit coupling, which would split Eu 4f.", "The remaining notes are on the crystal's structure and ground state.", "r²SCAN can make the volume of a compound of divalent Eu 5% too small.", "r²SCAN can choose the wrong magnetic order in a metal."], "caution": "The crystal's structure or ground state is in some doubt; see the notes after the results.", "values": {"filled_shells": {"Eu 5d": {"electrons_per_atom": 1.7, "centre_eV": null, "lower_mark_eV": null, "upper_mark_eV": -1.7}, "Eu 4f": {"electrons_per_atom": 6.9, "centre_eV": -0.39, "lower_mark_eV": -0.5, "upper_mark_eV": -0.3}, "Zn 3d": {"electrons_per_atom": 10.0, "centre_eV": -8.16, "lower_mark_eV": -8.4, "upper_mark_eV": -7.9}, "As 4s": {"electrons_per_atom": 1.6, "centre_eV": -11.8, "lower_mark_eV": -12.6, "upper_mark_eV": -7.7}, "As 4p": {"electrons_per_atom": 4.4, "centre_eV": -3.56, "lower_mark_eV": -6.4, "upper_mark_eV": -1.9}}, "states_at_the_fermi_level_per_eV_per_atom": 0.095, "mean_states_per_eV_per_atom_in_ranges_from_the_fermi_level": {"−1.5 to 0 eV": 0.96, "−0.3 to 0 eV": 0.59, "0 to 0.3 eV": 0.088, "0 to 1.5 eV": 0.27}, "shares_at_the_fermi_level_percent": {"Eu 4f": 47, "Eu 5d": 20, "As 4p": 16, "As 4s": 2, "Zn 3d": 1, "the rest": 14}, "states_at_the_fermi_level_per_eV_per_atom_of_its_element": {"Eu 5d": 0.094, "Eu 4f": 0.22, "Zn 3d": 0.002, "As 4s": 0.004, "As 4p": 0.038}}, "structure": {"cell": {"a": 4.205, "c": 7.07}, "sites": [["Eu", "1a", 0, 0, 0], ["Zn", "2d", "1/3", "2/3", 0.3673], ["As", "2d", "1/3", "2/3", 0.7334]], "relaxed_in": "r²SCAN", "starting_structure": "a calculated one from the Materials Project"}, "ground_state": {"method": "r²SCAN", "program": "our DFT code", "energy_above_hull_meV_per_atom": 0, "magnetic_order": "ferromagnetic", "kind_of_order_is_decided_in_this_method": false}, "notes_on_the_results": {"notes": ["Part of Eu 5d lies far down, among the s bands, which pull its lower mark down to −12.0 eV, and can pull its centre too, which comes out at −4.76 eV, so neither is given as a value.", "Within 1.5 eV of the Fermi level the density of states, per eV and atom and averaged over about 0.1 eV, is highest (6.10) at −0.40 eV. It stays above half of that from −0.47 to −0.28 eV. Unaveraged, it is under 0.002, as in a gap or a very light band, from about −0.88 to −0.58 eV.", "The remaining notes are on the crystal's structure and ground state.", "Learned potentials relaxed some other structures of this formula and put them higher, and DFT didn't calculate them, so one may still be lower.", "The magnetic order is undecided, since the lowest states are too close to rank with confidence.", "r²SCAN puts europium's filled 4f states too high, which often closes a gap, and then makes its magnetic order unreliable. In that functional the crystal's electrons nearly fill whole bands, so the real one may well be a semiconductor."]}, "run_times": {"this_property": ["Our DFT code, r²SCAN single point with density of states (5 atoms, 500 k-points, 3,240-point k-mesh for the density of states, spin-polarised): 16 s on 16 vCPUs (AMD EPYC)."]}}